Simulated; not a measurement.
{"formula": "FrHgF3", "space_group": "Pm-3m", "property": "relaxed structure and formation energy", "method": {"name": "r²SCAN", "program": "our DFT code", "known_error": "On oxides and halides in our tests, it missed measured formation enthalpies by 0.07 eV per atom and volumes by 1% on average."}, "notes": ["A learned potential took the relaxation's first steps, and DFT finished it. No distortion of lower symmetry was looked for, except any that an order of spins or orbitals brings, so the crystal may be unstable against one.", "The values with spin–orbit coupling rest on a further run, with no atom moved. All the others leave it out. In our tests on six compounds, our DFT code and VASP differed by 0.01 eV per atom on average in the coupling's effect on the formation energy.", "The hull is built from a list of measured and predicted phases of these elements, in the same method. Most of those were relaxed by a learned potential and then loosely by DFT, which in a few left the potential's cell as it was.", "The formation energy is relative to bcc Fr (a calculated form, as the solid has never been made), solid Hg and F₂ molecules.", "Our list of phases has no other structure of this formula, so none was compared.", "Nearly all the compounds of Fr from which the hull is built are copies of like elements' compounds, so a missing competing phase is likelier than usual.", "Francium has no stable isotope, so this crystal is radioactive.", "The gap of a halide in r²SCAN is typically 25 to 35% too narrow, by our tests.", "With spin–orbit coupling a gap in r²SCAN is usually too narrow, so it needn't be nearer the real one than the gap without."], "structure": {"cell": {"a": 4.614}, "sites": [["Fr", "1a", 0, 0, 0], ["Hg", "1b", 0.5, 0.5, 0.5], ["F", "3c", 0, 0.5, 0.5]], "relaxed_in": "r²SCAN", "before_relaxation": {"source": "a guess, made by putting other elements into another crystal's structure, with its cell estimated from like compounds, by learned potentials and a fit to DFT's volumes", "space_group": "Pm-3m", "cell": {"a": 4.664}, "sites": [["Fr", "1a", 0, 0, 0], ["Hg", "1b", 0.5, 0.5, 0.5], ["F", "3c", 0, 0.5, 0.5]]}}, "values": {"formation_energy_eV_per_atom": -2.17, "energy_above_hull_meV_per_atom": 0, "band_gap_eV": 1.17, "gap_is_direct": false, "least_direct_gap_eV": 3.07, "density_g_per_cm3": 8.12, "volume_Å3_per_atom": 19.65, "magnetic_order": "none", "formation_energy_with_spin_orbit_eV_per_atom": -2.159, "band_gap_with_spin_orbit_eV": 1.06, "least_direct_gap_with_spin_orbit_eV": 2.71, "dimensions_of_bonding": 3, "is_polar": false, "nearest_neighbours_Å": {"Hg–F": 2.31, "Fr–F": 3.26}, "neighbours": {"Fr": "12 F at 3.26 Å [FrF₁₂ cuboctahedron]", "Hg": "6 F at 2.31 Å [HgF₆ octahedron]", "F": "2 Hg at 2.31 Å (180° apart) and 4 Fr at 3.26 Å"}, "shortest_distances_of_other_pairs_Å": {"Fr–Hg": 4.0}, "lowest_mixture_of_other_formulas": [{"formula": "Fr3Hg2F7", "space_group": "I4/mmm", "share_of_atoms": 0.8, "formation_energy_eV_per_atom": -2.283, "structure_is_by_analogy": true}, {"formula": "HgF2", "space_group": "Fm-3m", "share_of_atoms": 0.2, "formation_energy_eV_per_atom": -1.614, "structure_is_from": "the Materials Project"}], "energy_above_that_mixture_meV_per_atom": -20}, "notes_on_the_results": {"notes": ["Through its 6 F, Hg shares corners with 6 Hg (Hg–F–Hg 180°). That count leaves out Fr.", "The relaxed crystal is itself among the listed phases, one built by analogy with a form of CsHgF₃.", "No moments survive from a start with parallel spins.", "The band gap is indirect, from R to Γ. The least direct gap lies at Γ."]}, "run_times": {"relaxation_and_ground_state": ["The learned potential PET-MAD, first guess at the structure, which DFT may not use (5 atoms): 12 s on 4 vCPUs (AMD EPYC).", "Our DFT code, r²SCAN single point, 3 runs (5 atoms): from 3 s (54 k-points) to 7 s (5×5×5 k-mesh, spin-polarised) on 4 vCPUs (Intel Xeon), summing to 16 s.", "Our DFT code, r²SCAN relaxation (5 atoms, 5×5×5 k-mesh, 4 steps): 11 s on 4 vCPUs (Intel Xeon).", "Our DFT code, r²SCAN single point with band energies, 3 runs (5 atoms, 5×5×5 k-mesh): from 5 s (bands at 18 k-points) to 7 s (bands at 52 k-points) on 4 vCPUs (Intel Xeon), summing to 17 s.", "Our DFT code, r²SCAN+SOC single point with band energies (5 atoms, 54 k-points, bands at 9 k-points): 18 s on 4 vCPUs (Intel Xeon).", "Our DFT code, r²SCAN+SOC single point with band energies (5 atoms, 54 k-points, with a search for the band edges over many further k-points): 21 s on 16 vCPUs (Intel Xeon).", "Together these used 11 vCPU-minutes."]}}